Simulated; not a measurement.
{"formula": "Zn2MnSiO6", "space_group": "P2_1", "property": "refractive index and optical absorption", "method": {"name": "r²SCAN+U by independent particles, moved to HSE06's gap, without excitons, local fields, phonons or spin–orbit coupling", "program": "dft", "known_error": "We have no test on magnets, and in our tests on 54 other crystals with direct gaps over 1.2 eV, it missed the refractive index measured below the gap by 3% on average."}, "notes": ["In a magnet one shift for all transitions is crude, and those within an ion's own shell, which colour many such crystals, are missing.", "The onsets share the error of HSE06's gap. In our tests on 44 magnetic insulators of 3d metals, HSE06 missed the measured gap, mostly an edge of absorption, by 0.7 eV on average, and was usually too wide.", "Coordinates of k are in the reciprocal axes of the conventional cell.", "The remaining notes are on the crystal's structure and ground state.", "In our tests on oxides, the gap in r²SCAN with a U missed measured ones by 0.5 eV on average, and was about as often too wide as too narrow.", "r²SCAN+U can choose the wrong magnetic order, or give one to a crystal that really has none."], "caution": "The crystal's structure or ground state is in some doubt; see the notes after the results.", "values": {"refractive_index_at_long_wavelengths": 2.03, "electronic_permittivity": 4.1, "refractive_index_at_589_nm": 2.13, "refractive_index_at_589_nm_by_polarisation": {"at 23° from c": 2.06, "at 17° from a": 2.12, "along b": 2.2}, "birefringence_at_long_wavelengths": 0.112, "birefringence_at_589_nm": 0.142, "abbe_number": null, "onset_of_direct_absorption_at_1_per_μm_eV": 2.65, "onset_above_band_gap_eV": 0.02, "onset_of_direct_absorption_at_10_per_μm_eV": 3.53, "direct_absorption_at_589_nm_per_μm": 0, "efficiency_of_an_ideal_solar_cell_0.5_μm_thick_by_direct_absorption_percent": 9.0}, "structure": {"cell": {"a": 7.751, "b": 5.137, "c": 11.099, "beta": 96.54}, "sites": [["Zn", "2a", 0.0464, 0, 0.0745], ["Zn", "2a", 0.093, 0.1731, 0.719], ["Zn", "2a", 0.4013, 0.9826, 0.2589], ["Zn", "2a", 0.4263, 0.1675, 0.9404], ["Mn", "2a", 0.2108, 0.345, 0.4546], ["Mn", "2a", 0.333, 0.8349, 0.5366], ["Si", "2a", 0.2244, 0.4879, 0.1698], ["Si", "2a", 0.2803, 0.6823, 0.8171], ["O", "2a", 0.0899, 0.6315, 0.0679], ["O", "2a", 0.1034, 0.513, 0.7932], ["O", "2a", 0.1286, 0.4842, 0.2954], ["O", "2a", 0.1298, 0.648, 0.5223], ["O", "2a", 0.2355, 0.9765, 0.8558], ["O", "2a", 0.248, 0.1475, 0.5962], ["O", "2a", 0.2569, 0.1911, 0.1261], ["O", "2a", 0.2687, 0.0206, 0.3925], ["O", "2a", 0.3892, 0.6863, 0.6982], ["O", "2a", 0.405, 0.6451, 0.1885], ["O", "2a", 0.4092, 0.5446, 0.9257], ["O", "2a", 0.4182, 0.5128, 0.4652]], "relaxed_in": "r²SCAN+U (U = 1.7 eV on Mn)", "starting_structure": "a calculated one from the Materials Project"}, "ground_state": {"method": "r²SCAN+U", "program": "dft", "energy_above_hull_meV_per_atom": 84, "magnetic_order": "ferromagnetic", "kind_of_order_is_decided_in_this_method": false}, "notes_on_the_results": {"notes": ["Every transition is moved up by 1.27 eV, which makes the least direct gap 2.63 eV, as in HSE06. That is also its band gap.", "The transition across r²SCAN+U's least direct gap, at a point near k = (0.04, 0.43, 0.06), is weak: its Kane energy 2|p|²/m is 0.05 eV, as a mean over polarisations. That is summed over the 2 transitions within about 0.03 eV of the lowest. The first transition at that point whose mean Kane energy is 1 eV or more lies 2.65 eV higher.", "Some polarisation reaches 1 per μm at 2.64 eV, and at 2.84 eV all of them do, a spread of 0.20 eV. The first polarisation lies at 13° from b and the last at 33° from c, 89° apart.", "Up to 10 eV, the mean ε₂, smoothed by 0.1 eV, has a peak of 3.5 at 5.3 eV.", "The mean index rises by 0.1233 from 656 to 486 nm, for an Abbe number of 9.2, which doesn't count, since the crystal absorbs at or near those wavelengths.", "Sunlight (AM1.5G) offers 4.7 mA/cm² above the band gap of 2.63 eV, of which a film 500 nm thick on a mirror, with no reflection at its front, absorbs 4.2. With only the radiative loss of a perfect absorber with that gap, a film's efficiency would be 9.0%.", "The remaining notes are on the crystal's structure and ground state.", "The crystal's relaxation moved far from the starting structure.", "The crystal's relaxation began in space group P2_1/c with 40 atoms in the primitive cell, and didn't keep that symmetry.", "The magnetic order is undecided, since an order that lay near or below parallel spins in rougher runs has no final run on this structure.", "The gap depends on the magnetic order: on the k-points of the final runs in r²SCAN+U, an order with opposed spins at +1.0 meV per Mn has a gap about 0.3 eV wider than the given order's."]}, "run_times": {"this_property": ["HSE06 single point with band energies (40 atoms, 18 k-points, bands at 9 k-points, spin-polarised): 2.5 min on 16 vCPUs (AMD EPYC).", "r²SCAN+U single point with independent-particle optics, 2 runs (40 atoms, 96 k-points, spin-polarised): 2.9 min (1 k-point for the optics, 69 empty bands) and 47 min (123 empty bands, k·p interpolation between the k-points) on 16 vCPUs (AMD EPYC).", "Together these used 14 vCPU-hours."]}}